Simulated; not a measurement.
{"what": "The passage of one Sr atom through monolayer 1H-NbS₂ with one S vacancy in the upper face.", "series": ["Metals through monolayer 1H-NbS₂ with one S vacancy in the upper face (the metal changes)", "Sr through openings in monolayer 1H-NbS₂ (the opening changes)", "Sr through sheets with one chalcogen vacancy in the upper face (the sheet changes)"], "method": "Plane-wave PAW DFT in our DFT code, with a smooth cutoff about 330 eV, Gaussian smearing of 0.1 eV, a dipole correction and a search for lower electronic states at each minimum and top. Structures, and every value that names no other method, are from rev-vdW-DF2 on a shifted 2×2 k-mesh, at its own lattice constant. The values of r²SCAN+rVV10, RPBE are single points at those structures, and not their own minima or saddles. RPBE has no dispersion. In our tests r²SCAN+rVV10 made cells of this sheet magnetic with no guest, which is probably false and makes that method's values noisy. Each value under energies includes the change that rev-vdW-DF2 gave on a shifted 4×4 k-mesh. The periodic cell is neutral, with one guest, and the sheet free-standing, with no substrate, metal film or field. Energies are static, with no zero-point or thermal terms, and with collinear spin and no spin–orbit coupling.", "search": "The learned potential PET-MAD-S 1.6 proposed the structures: it dropped the atom on up to ten spots of each face (or of one, where they're alike) and put it at 16 random places in the sheet, all within 2.5 Å of the defect's middle, and relaxed 14 ways through, of which 3 had their minima relaxed in DFT. The minima and tops given here were then relaxed in rev-vdW-DF2, with every atom free and the cell fixed, the tops by a climbing elastic band. The atom was also dropped into the widest channel in rev-vdW-DF2 itself. The path is the lowest over all those hops, which may be joined through copies by symmetry. Hops that looked far lower than the highest weren't climbed. No path was tried on which the atom stays behind in place of one of the sheet's, so a lower route may exist. The landings and the path were chosen on the coarser k-mesh. In choosing the deepest minimum, two more within 0.15 eV of the lowest were also compared on the finer one.", "lab_check": "The barriers are unchecked, as we found no measured one for a metal's passage through a known opening. Against related measurements, mostly on supported sheets or bulk crystals, r²SCAN+rVV10 missed two of our marks. Taking a top under the free atom's energy plus 0.3 eV as passable, it gave 4 of 5 reported outcomes (3 of them inferred with DFT's help), but not the only one that was blocked, Au at bilayer silica. For K on graphene it gave a binding 46% (0.46 eV) stronger, and a height just over 7% lower, than those on graphite, against marks of 25% and 7%. It met our marks on 6 bond lengths in graphene's holes (1.2% off on average; 4 are EXAFS fits of N-doped carbon powders) and on adatoms' sites and magnetism (5 of 6 right, but not Co's site).", "known_errors": "The search can miss a lower path or minimum. A second one, with other random starts and twice the effort, moved 5 of 58 random cases' barriers by over 0.1 eV: one down by 0.4 eV (53%), and four up by 8 to 14%. Another learned potential led DFT to a barrier over 0.1 eV lower in 2 of 27 (by 4 to 5%), and to such a deeper minimum in 1 of 28 (by 7% of its binding). Cells about twice as large moved 10 barriers by 0.05 eV on average (1.5% of their mean, but 45% of the smallest), and their binding energies by up to 7%, though the cases that depend most on the k-mesh weren't among them. In 4 cases VASP, on the same structures, differed by up to 0.02 eV in the barrier (at most 8%) and up to 0.13 eV in the binding energy (29% of that one).", "definitions": "A minimum counts if the guest has pulled none of the sheet's atoms from its place and lies within 3.3 Å of the defect's axis, or else only where no other was found. A landing is the lowest such one that an atom dropped from that side relaxed into, which can lie within the sheet, or at which the proposed paths stopped at over 2.1 Å from the middle on that side, if the way from there has the same top. A barrier is the path's top over that landing, so it leaves out the energy to get away again afterwards. The binding energy is the free atom's and the empty sheet's, less that of the deepest minimum that counts, which needn't lie on the path. A height is over the sheet's middle plane, as that lies about the atom. The solid metal is fcc Sr.", "empty_sheet": {"cell": "Nb16S31", "unstrained_lattice_constant_A": 3.332, "faces_are_alike": false, "widest_straight_channel_radius_to_the_nuclei_A": 1.91, "cell_moment_muB": {"rev-vdW-DF2": 0.0, "r²SCAN+rVV10": 0.02, "RPBE": 0.0}, "work_function_of_the_upper_face_eV": 6.08, "about": "This is the lowest form that was found from starts near the plain cut. One whose atoms have hopped to other sites could be lower.", "largest_move_as_the_opening_relaxed_A": 0.56}, "free_atom_moment_muB": {"rev-vdW-DF2": 0.0, "r²SCAN+rVV10": 0.0, "RPBE": 0.0}, "energies": {"barrier_from_above_eV": {"rev-vdW-DF2": 4.97, "r²SCAN+rVV10": 5.32, "RPBE": 4.83}, "barrier_from_below_eV": {"rev-vdW-DF2": 4.96, "r²SCAN+rVV10": 5.34, "RPBE": 4.93}, "binding_energy_eV": {"rev-vdW-DF2": 4.45, "r²SCAN+rVV10": 5.03, "RPBE": 3.79}, "top_over_the_free_atom_eV": {"rev-vdW-DF2": 0.53, "r²SCAN+rVV10": 0.29, "RPBE": 1.03}, "deepest_minimum_over_the_solid_metal_eV": {"rev-vdW-DF2": -2.86}, "top_over_the_solid_metal_eV": {"rev-vdW-DF2": 2.11}, "deepest_minimum_over_an_adatom_on_the_perfect_sheet_eV": {"rev-vdW-DF2": 0.66, "r²SCAN+rVV10": 0.29, "RPBE": 0.68}, "top_over_an_adatom_on_the_perfect_sheet_eV": {"rev-vdW-DF2": 5.64, "r²SCAN+rVV10": 5.61, "RPBE": 5.51}}, "rates": {"about": "log₁₀ of the passages a second of an atom at the upper landing, by Arrhenius's law with an assumed, and not calculated, attempt frequency of 10¹³ per second. It leaves out getting away on the far side, and the atom's leaving by easier ways.", "at_100_C": {"rev-vdW-DF2": -54.1, "r²SCAN+rVV10": -58.9, "RPBE": -52.2, "spread_in_decades": 6.6}, "at_400_C": {"rev-vdW-DF2": -24.2, "r²SCAN+rVV10": -26.8, "RPBE": -23.2, "spread_in_decades": 3.7}}, "landing_from_below": {"nearest_neighbours_A": {"S": [2.75, 2.75, 2.76], "Nb": [3.75, 3.76]}, "guest_hirshfeld_moment_muB": 0.0, "guest_bader_charge_e": 1.52, "largest_move_of_a_sheet_atom_A": 0.16, "cell_moment_muB": {"rev-vdW-DF2": 0.0, "r²SCAN+rVV10": 0.2, "RPBE": 0.0}, "work_function_of_the_upper_face_eV": 5.98}, "top_of_the_path": {"nearest_neighbours_A": {"S": [2.72, 2.72, 2.87, 2.88, 2.96], "Nb": [3.31, 3.44, 3.46, 3.79]}, "guest_hirshfeld_moment_muB": 0.0, "guest_bader_charge_e": 1.41, "sheet_bonds_opened": ["Nb–S from 2.38 to 5.39 Å", "Nb–S from 2.43 to 4.33 Å", "Nb–S from 2.49 to 4.69 Å", "Nb–S from 2.50 to 4.43 Å"], "sheet_bonds_made": ["Nb–S from 5.11 to 2.49 Å", "Nb–S from 3.93 to 2.49 Å", "Nb–S from 3.97 to 2.70 Å", "Nb–S from 3.92 to 2.83 Å"], "largest_move_of_a_sheet_atom_A": 2.67, "cell_moment_muB": {"rev-vdW-DF2": 0.0, "r²SCAN+rVV10": 0.14, "RPBE": 0.0}, "work_function_of_the_upper_face_eV": 5.7, "energy_of_bending_the_sheet_alone_eV": 5.62}, "lower_minimum_away_from_the_opening": {"under_the_deepest_that_counts_eV": 0.2, "from_the_axis_A": 3.91, "nearest_neighbours_A": {"S": [2.69, 2.74, 2.74]}}, "structures": {"about": "Cartesian positions in Å, from rev-vdW-DF2, of the guest and of 24 of the sheet's atoms about its way.", "cell": [[13.329, 0.0, 0.0], [-6.664, 11.543, 0.0], [0.0, 0.0, 17.0]], "empty": ["Nb -1.89 1.09 -0.05", "S 0.00 0.00 -1.00", "Nb -3.37 3.80 0.00", "S -1.65 2.89 1.57", "S -1.70 2.93 -1.62", "Nb 0.01 -2.19 -0.06", "S 1.67 -2.87 1.56", "S 1.69 -2.93 -1.63", "Nb 1.90 1.09 -0.06", "S 3.32 -0.01 1.56", "S 3.38 0.00 -1.63", "Nb 0.00 3.83 -0.02", "S 1.65 2.88 1.57", "S 1.69 2.93 -1.63", "Nb 3.33 -1.92 -0.03", "S -4.97 -2.87 1.56", "S -4.99 -2.88 -1.57", "Nb -4.98 1.02 0.00", "S -3.33 -0.01 1.57", "S -3.38 0.00 -1.62", "Nb -1.61 -4.82 0.00", "Nb -3.31 -1.92 -0.02", "S -1.67 -2.87 1.57", "S -1.69 -2.93 -1.63"], "landing_from_below": ["Sr -1.26 -0.72 -3.17", "Nb -1.90 1.12 0.04", "S 0.04 0.02 -0.85", "Nb -3.35 3.81 -0.04", "S -1.67 2.92 1.59", "S -1.66 2.89 -1.63", "Nb 0.02 -2.21 0.03", "S 1.69 -2.91 1.59", "S 1.67 -2.89 -1.64", "Nb 1.93 1.12 0.06", "S 3.37 -0.03 1.61", "S 3.36 0.02 -1.59", "Nb 0.00 3.83 -0.02", "S 1.66 2.94 1.62", "S 1.69 2.91 -1.59", "Nb 3.31 -1.92 -0.02", "S -4.99 -2.88 1.54", "S -5.00 -2.88 -1.60", "Nb -5.00 1.01 0.00", "S -3.36 -0.03 1.57", "S -3.41 0.02 -1.63", "Nb -1.63 -4.83 -0.01", "Nb -3.34 -1.94 -0.03", "S -1.70 -2.90 1.57", "S -1.68 -2.97 -1.64"], "top_of_the_path": ["Sr -1.52 0.04 -0.83", "Nb -2.77 2.98 -1.72", "S 1.03 -0.81 -1.23", "Nb -3.69 3.97 0.77", "S -1.70 2.62 0.46", "S -0.80 3.16 -2.83", "Nb 0.24 -2.90 -0.50", "S 1.68 -2.90 1.43", "S 2.10 -3.57 -1.82", "Nb 2.08 1.05 -0.23", "S 3.25 -0.06 1.50", "S 3.74 0.11 -1.78", "Nb 0.15 3.91 -0.53", "S 1.43 2.75 1.33", "S 1.98 2.91 -1.81", "Nb 3.28 -1.94 -0.27", "S -5.31 -3.10 1.98", "S -4.92 -2.79 -1.16", "Nb -5.17 1.08 0.03", "S -3.44 -0.07 1.30", "S -3.69 0.87 -2.25", "Nb -1.82 -4.91 0.36", "Nb -3.44 -2.33 0.80", "S -1.34 -2.86 1.74", "S -2.04 -2.84 -1.28"]}, "run_times": ["relaxation with rev-vdW-DF2 in our DFT code (3 atoms): 11 s on 8 vCPUs (AMD EPYC).", "starting structures, relaxed by the learned potential PET-MAD-S 1.6 (47 atoms): 49 s on 4 vCPUs (AMD EPYC).", "rev-vdW-DF2 relaxations in our DFT code, with searches for lower electronic states, 24 runs (47 to 48 atoms): 53 to 391 s each on 16 vCPUs (AMD EPYC, Intel Xeon, Intel Xeon 6975P-C).", "a search for resting places and paths, by the learned potential PET-MAD-S 1.6 (48 atoms): 1,019 s on 8 vCPUs (AMD EPYC).", "rev-vdW-DF2 climbing elastic band in our DFT code, with a search for lower electronic states at its top, 3 runs (48 atoms): 369 to 696 s each on 16 vCPUs (AMD EPYC 9755, Intel Xeon).", "single points in our DFT code, with searches for lower electronic states, by rev-vdW-DF2, r²SCAN+rVV10, RPBE, 7 runs (1 to 48 atoms): 33 to 1,691 s each on 16 vCPUs (AMD EPYC, AMD EPYC 9755, Intel Xeon, Intel Xeon Platinum 8375C).", "single points in our DFT code, with searches for lower electronic states, by rev-vdW-DF2 (47 atoms): 126 s on 16 vCPUs (Intel Xeon).", "rev-vdW-DF2 relaxation of the solid metal in our DFT code (1 atoms): 16 s on 8 vCPUs (AMD EPYC)."]}